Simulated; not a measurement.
{"formula": "RbAgThS3", "space_group": "Cmcm", "property": "effective masses", "method": {"name": "r²SCAN+rVV10 without spin–orbit coupling or phonons, as the bare bands' conductivity masses, averaged over each edge's carriers at 300 K", "program": "The DFT code and BoltzTraP2 26.3.1", "known_error": "We have no test on the bands of thorium, whose masses depend strongly on the functional."}, "notes": ["A carrier's mass is the harmonic mean over directions.", "The distance to the next band is the least at one k-point, among the states within 0.1 eV of the edge.", "In reality an actinide's 5f bands are much changed by spin–orbit coupling and by correlation, which are left out, so the figures for any edge that is made of them are only a rough guide.", "Coordinates of k are in the reciprocal axes of the conventional cell.", "The remaining notes are on the crystal's structure and ground state.", "r²SCAN+rVV10 puts Cu's and Ag's filled d levels too high, so such a compound's gap is typically 0.6 to 1.1 eV too narrow, and can close."], "structure": {"cell": {"a": 4.197, "b": 14.301, "c": 10.709}, "sites": [["Rb", "4c", 0, 0.2583, 0.25], ["Ag", "4c", 0, 0.5424, 0.25], ["Th", "4a", 0, 0, 0], ["S", "4c", 0, 0.9378, 0.25], ["S", "8f", 0, 0.3737, 0.5452]], "relaxed_in": "r²SCAN+rVV10", "starting_structure": "a calculated one from the Open Quantum Materials Database"}, "values": {"electron_mass_mₑ": 1.4, "electron_masses_by_direction_mₑ": {"along a": 0.88, "along b": 1.5, "along c": 3.4}, "electron_density_of_states_mass_mₑ": 1.6, "effective_density_of_conduction_states_at_300_K_per_cm3": 4.9e+19, "conduction_bottom_at": "zone-boundary point k = (0, 1, 0)", "distance_to_the_next_conduction_band_eV": 0.0, "hole_mass_mₑ": 1.8, "hole_masses_by_direction_mₑ": {"along a": 0.94, "along c": 2.0, "along b": 7.4}, "hole_density_of_states_mass_mₑ": 3.5, "effective_density_of_valence_states_at_300_K_per_cm3": 1.6e+20, "valence_top_at": "Γ", "distance_to_the_next_valence_band_eV": 0.0}, "ground_state": {"method": "r²SCAN+rVV10", "program": "dft", "energy_above_hull_meV_per_atom": 0, "magnetic_order": "none"}, "run_times": {"this_property": ["r²SCAN+rVV10 single point with band energies, 6 runs (12 atoms, 48 k-points): from 8 s (bands at 42 k-points) to 44 s (bands at 320 k-points) on 16 vCPUs (Intel Xeon), summing to 2.5 min.", "BoltzTraP2, band interpolation and Boltzmann transport (12 atoms, 8 bands, 711 irreducible k-points): 15 s on 4 vCPUs (Intel Xeon).", "Together these used 40 vCPU-minutes."]}}